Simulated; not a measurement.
{"formula": "Hf2RhPt", "space_group": "Cmcm", "property": "plasma frequency and Fermi velocity", "method": {"name": "r²SCAN", "program": "The DFT code and BoltzTraP2 26.3.1", "known_error": "In our tests on 28 metals, its plasma frequencies missed the measured ones by 13% in the median and were mostly too high, most of all in the magnets Fe and FeSn, at 1.7 and 2.6 times the measured."}, "notes": ["BoltzTraP2 interpolated the bands from 265 irreducible k-points. The sums over the Fermi surface are at 300 K, without spin–orbit coupling. The plasma frequency is Drude's, unscreened. All electrons are taken to have one mean free path λ, which isn't calculated. Correlations that make electrons heavier are left out."], "structure": {"cell": {"a": 3.497, "b": 19.564, "c": 4.245}, "sites": [["Hf", "4c", 0, 0.0596, 0.25], ["Hf", "4c", 0, 0.806, 0.25], ["Rh", "4c", 0, 0.4433, 0.25], ["Pt", "4c", 0, 0.6671, 0.25]], "relaxed_in": "r²SCAN", "starting_structure": "a calculated one from the Open Quantum Materials Database"}, "values": {"plasma_frequency_eV": 4.06, "rms_fermi_velocity_1e5_m_per_s": 5.27, "resistivity_times_mean_free_path_1e-16_ohm_m2": 16.4, "lowest_plasma_frequency_eV": 1.8, "highest_plasma_frequency_eV": 5.95, "resistivity_times_mean_free_path_along_best_axis_1e-16_ohm_m2": 7.56, "resistivity_times_mean_free_path_along_worst_axis_1e-16_ohm_m2": 79.6}, "ground_state": {"method": "r²SCAN", "program": "dft", "energy_above_hull_meV_per_atom": 23, "magnetic_order": "none"}, "notes_on_the_results": {"notes": ["The plasma frequency is 5.95 eV along a, 3.29 along c and 1.80 along b, with a root mean square of 4.06. On their own k-mesh, these sums have 0.41 states per eV and atom at the Fermi level.", "The resistivity times λ is 7.56 × 10⁻¹⁶ Ω m² along a, 26.3 along c and 79.6 along b, with a harmonic mean of 16.4."]}, "run_times": {"this_property": ["r²SCAN single point with band energies (8 atoms, 384 k-points, bands at 108 k-points): 39 s on 4 vCPUs (Intel Xeon).", "r²SCAN single point with band energies, 2 runs (8 atoms, 384 k-points): 12 s (bands at 265 k-points) and 17 s (bands at 320 k-points) on 16 vCPUs (Intel Xeon).", "BoltzTraP2, band interpolation and Boltzmann transport, 2 runs (8 atoms, 8 bands): 4 s (108 irreducible k-points) and 5 s (265 irreducible k-points) on 4 vCPUs (AMD EPYC).", "Together these used 11 vCPU-minutes."]}}